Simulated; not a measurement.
{"formula": "NiSi", "space_group": "Pnma", "property": "the elastic constants, and the bulk, shear and Young's moduli", "method": {"name": "small strains, starting from the crystal as relaxed in r²SCAN", "program": "our DFT code", "run_in": "r²SCAN", "as_run": ["Our DFT code strained the relaxed crystal, in r²SCAN."], "in_general": "The cell is strained slightly along each independent direction, its atoms are relaxed, and the elastic constants are read from the stresses, in the ground state's own method and magnetic order. The moduli are Hill's means for a dense polycrystal at 0 K. They say how a perfect crystal gives at first, and nothing of when it yields or breaks. Our DFT code, VASP or ABINIT gives the forces and stresses, and our own scripts fit the constants to them. Outside our DFT code they also relax the atoms, and they correct VASP's stress for its cutoff."}, "notes": ["Our DFT code strained the relaxed crystal, in r²SCAN."], "structure": {"cell": {"a": 5.105, "b": 3.353, "c": 5.559}, "sites": [["Ni", "4c", 0.0079, 0.25, 0.1888], ["Si", "4c", 0.1787, 0.25, 0.584]], "relaxed_in": "r²SCAN", "starting_structure": "a measured one from the Crystallography Open Database"}, "values": {"bulk_modulus_in_GPa": 181, "shear_modulus_in_GPa": 92, "Young's_modulus_in_GPa": 236}, "notes_on_the_results": {"notes": ["Elastic constants in GPa (atoms relaxed under strains of about 2%, x along a and y in the plane of a and b): C₁₁ = 299, C₁₂ = 175, C₁₃ = 97.1, C₂₂ = 244, C₂₃ = 153, C₃₃ = 251, C₄₄ = 120, C₅₅ = 143, C₆₆ = 141.", "A polycrystal, by Hill's mean: bulk modulus 181 GPa, shear modulus 92.0 GPa, Young's modulus 236 GPa, Poisson's ratio 0.28."]}, "run_times": {"this_calculation": ["Our DFT code, r²SCAN relaxation in a fixed cell for the elastic constants, 6 runs (8 atoms, 3,120 k-points): from 1.7 min (6 steps) to 2.6 min (4 steps) on 16 vCPUs, summing to 12 min."]}}